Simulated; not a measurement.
{"title": "SiH₄(g) + Cl* → H* + SiH₃Cl(g), at a surface Ge atom next to Si on Cl-covered Si(001)-2×1", "sort": "exchange with a surface group", "process": "epitaxy on Si from the vapour, or its doping, pretreatment or contamination", "equation": "SiH₄(g) + Cl* → H* + SiH₃Cl(g)", "surface": "Cl-covered Si(001)-2×1: rows of dimers, eight to a cell. Each dangling bond bears Cl. The site is the two atoms of one dimer (Ge and Si), which each bear Cl. The step takes place at the first of those two atoms. In the equation, * marks a group on the surface.", "molecules": ["silane"], "series": [{"series": "exchange with a surface group, as the reaction changes (crystal: Si; face: (001)-2×1; cover of the other sites: Cl; at a surface Ge atom next to Si)", "what_changes": "the reaction", "here": "SiH₄(g) + Cl* → H* + SiH₃Cl(g)"}, {"series": "exchange with a surface group, as the site's atoms change (reaction: SiH₄(g) + Cl* → H* + SiH₃Cl(g); crystal: Si; face: (001)-2×1; cover of the other sites: Cl)", "what_changes": "the site's atoms", "here": "at a surface Ge atom next to Si"}], "method": {"slab": "The slab has 7 atomic layers, and was built at the bulk's r²SCAN+rVV10 lattice constants. Its lowest two layers are held, as is the underside's ending of H. The top's reconstruction and cover were chosen, and weren't tested against others. For this record DFT relaxed all but the 64 held atoms of the slab's 160 (GeSi₁₁₁H₃₂Cl₁₆), in a periodic cell of 15.37 by 15.37 Å at 90° (2.36 nm²) that is 27.5 Å high.", "dft": "Plane-wave PAW DFT in our DFT code, with a cutoff of 510 eV (around which the plane waves fade out), the single k-point (0.25, 0.25), Gaussian smearing of 0.02 eV and a dipole correction. Each gas is one molecule in a box, at the same cutoff. Structures were converged on r²SCAN+rVV10's own forces, to 0.03 eV/Å unless a doubt says otherwise, by our optimiser, in which a learned potential only chooses the next point. Each energy is then a single point with a search for lower electronic states, magnetic ones included. The values in HSE06-D3(BJ), rev-vdW-DF2, RPBE and ωB97M-V are such single points on r²SCAN+rVV10's structures, and not those methods' own minima or saddles. RPBE has no dispersion term, so can put a state that dispersion binds, as it does a large adsorbed molecule, far too high.", "search": "Paths were searched with the potential PET-MAD (PET-MAD-S 1.6, learned from r²SCAN without spin), with D3(BJ) added. From 1 choice of reacting atoms it relaxed 112 poses with the bonds half made, tried to climb from 17 of them to saddles, and drove the bonds from 10 other starts, and found 10 paths, repeats included. 2 of the lowest paths were then tried in DFT. The record gives one that runs downhill from the gas if there is one, and otherwise the lowest, preferring those without side reactions. Each saddle has a negative curvature in DFT, and was followed down on both sides. A lower path, or another reaction altogether, may exist. Any barrier between the gas and the path's start wasn't searched for in DFT.", "clusters": "A value “on a cluster” is the slab's in ωB97M-V, plus the named method's less ωB97M-V's on H19ClGeSi9, which is cut from each structure around the reacting atoms, with H on its 15 cut bonds. A gas is its own cluster. Those runs are our DFT code's, all-electron and scalar-relativistic, with the functionals in x2c-TZVPPall with added diffuse functions, and with no counterpoise correction. CCSD(T) is on restricted Hartree–Fock orbitals, with a frozen core and frozen natural orbitals, in x2c-TZVPPall, and MP2 adds the step to x2c-QZVPPall with diffuse functions, without extrapolating. Whatever the cluster leaves out, such as most of a molecule's binding by dispersion, stays the hybrid's. As a test of the cut, the change from r²SCAN+rVV10 to ωB97M-V in the barrier differs by 0.08 eV between cluster and slab, or 6% of that value.", "zero_point_terms": "They are harmonic, from the vibrations of 10 atoms at and around the reacting bonds, with all the others held. Each is for r²SCAN+rVV10's own states, and needn't suit a method whose value is between others.", "warnings": "The optimiser's points go through the program's interface for dynamics, which can warn of a trajectory's energy whenever the search jumps to an unrelated structure. A real change of electronic state at a given structure shows against its single point, and is then listed as a doubt."}, "known_errors": ["This sort of step hasn't been checked against measurements. Where 17 of our saddles' energies from the gas were set against experiments, mostly for small molecules on silicon and metals, r²SCAN+rVV10 was off by 0.38 eV on average (70% of their mean size), and too low in 16. On the same structures the error was 0.30 eV (55%) in rev-vdW-DF2, 0.28 eV (51%) in RPBE.", "In 94 random steps of this kind, a second search with two to four times the tries found a path more than 0.1 eV lower, or one with no barrier, in 6, where barriers averaged 1.0 eV. Six slower ones hadn't ended, and neither search can find a mechanism that wasn't among its routes.", "On our structures, mostly of non-metals, VASP's single points repeated 133 of r²SCAN+rVV10's barriers to 0.008 eV on average (1% of their mean size), and 159 reaction energies to 0.012 eV (1%). A finer k-mesh moved such values by under 0.01 eV on average (under 1%), and by 0.17 eV at most.", "Energies are electronic ones, extrapolated to no smearing, with no zero-point, thermal or entropy terms and no spin–orbit coupling. They hold for this slab and coverage, and the slab's size wasn't varied for this case."], "doubts": ["Some of these results are doubtful; see the notes after them."], "reacting_bonds": {"site_and_mechanism": "the two bonds swap partners", "bonds_to_form": ["H162–Ge11", "Si161–Cl159"], "bonds_to_break": ["H162–Si161", "Ge11–Cl159"]}, "outcome": "Two saddles were found on the path.", "values": [{"quantity": "barrier", "definition": "The energy of saddle 2 less that of the path's start. It's the path's largest rise from a minimum to a later saddle.", "eV": {"r²SCAN+rVV10": 1.36, "CCSD(T) on a cluster": 1.47, "HSE06-D3(BJ)": 1.34, "rev-vdW-DF2": 1.27, "RPBE": 1.97, "ωB97M-V": 1.36}, "agreement": "The slab's 4 methods with dispersion span 0.09 eV, or 7% of r²SCAN+rVV10's value.", "zero_point_term_to_add_eV": {"r²SCAN+rVV10": 0.0}}, {"quantity": "saddle's energy from the gas", "definition": "The energy of saddle 2 less that of the reactants apart. It's negative where the saddle lies below the gas's level.", "eV": {"r²SCAN+rVV10": 1.23, "CCSD(T) on a cluster": 1.31, "HSE06-D3(BJ)": 1.16, "rev-vdW-DF2": 1.14, "RPBE": 2.05, "ωB97M-V": 1.2}, "agreement": "The slab's 4 methods with dispersion agree on the sign, and span 0.09 eV, or 7% of r²SCAN+rVV10's value. RPBE, without dispersion, has the same sign as r²SCAN+rVV10.", "zero_point_term_to_add_eV": {"r²SCAN+rVV10": 0.03}}, {"quantity": "reverse barrier", "definition": "The energy of saddle 2 less that of the path's end. It's the largest such rise on the way back from the path's end.", "eV": {"r²SCAN+rVV10": 1.37, "CCSD(T) on a cluster": 1.62, "HSE06-D3(BJ)": 1.36, "rev-vdW-DF2": 1.21, "RPBE": 1.36, "ωB97M-V": 1.53}, "agreement": "The slab's 4 methods with dispersion span 0.32 eV, or 23% of r²SCAN+rVV10's value.", "zero_point_term_to_add_eV": {"r²SCAN+rVV10": -0.04}}, {"quantity": "largest rise", "definition": "Each method's own largest rise from one state to a later one, between the reactants and the products, among the states that it calculated. In r²SCAN+rVV10 it's from the path's start to saddle 2.", "eV": {"r²SCAN+rVV10": 1.36, "CCSD(T) on a cluster": 1.47, "HSE06-D3(BJ)": 1.34, "rev-vdW-DF2": 1.27, "RPBE": 2.05, "ωB97M-V": 1.36}, "agreement": "The slab's 4 methods with dispersion span 0.09 eV, or 7% of r²SCAN+rVV10's value.", "zero_point_term_to_add_eV": {"r²SCAN+rVV10": 0.0}}, {"quantity": "adsorption energy", "definition": "The energy of the path's start less that of the reactants apart. It's negative where the gas binds, before it reacts. Only places near the reacting sites were searched.", "eV": {"r²SCAN+rVV10": -0.13, "CCSD(T) on a cluster": -0.16, "HSE06-D3(BJ)": -0.18, "rev-vdW-DF2": -0.13, "RPBE": 0.08, "ωB97M-V": -0.16}, "agreement": "The slab's 4 methods with dispersion agree on the sign, and span 0.05 eV, or 38% of r²SCAN+rVV10's value. RPBE, without dispersion, has the opposite sign to r²SCAN+rVV10.", "zero_point_term_to_add_eV": {"r²SCAN+rVV10": 0.03}}, {"quantity": "reaction energy", "definition": "The energy of the products apart less that of the reactants apart. It's negative where the step releases energy. The surface after was relaxed from this path's end, and may not be in its lowest form.", "eV": {"r²SCAN+rVV10": -0.25, "CCSD(T) on a cluster": -0.28, "HSE06-D3(BJ)": -0.2, "rev-vdW-DF2": -0.19, "RPBE": -0.37, "ωB97M-V": -0.27}, "agreement": "The slab's 4 methods with dispersion agree on the sign, and span 0.08 eV, or 32% of r²SCAN+rVV10's value. RPBE, without dispersion, has the same sign as r²SCAN+rVV10.", "zero_point_term_to_add_eV": {"r²SCAN+rVV10": 0.03}}, {"quantity": "reaction energy before anything leaves", "definition": "The energy of the path's end less that of the reactants apart.", "eV": {"r²SCAN+rVV10": -0.15, "CCSD(T) on a cluster": -0.31, "HSE06-D3(BJ)": -0.2, "rev-vdW-DF2": -0.07, "RPBE": 0.68, "ωB97M-V": -0.33}, "agreement": "The slab's 4 methods with dispersion agree on the sign, and span 0.26 eV, or 173% of r²SCAN+rVV10's value. RPBE, without dispersion, has the opposite sign to r²SCAN+rVV10.", "zero_point_term_to_add_eV": {"r²SCAN+rVV10": 0.07}}, {"quantity": "desorption energy of what leaves", "definition": "The energy of the products apart less that of the path's end. It includes the surface's relaxation afterwards, and no barrier to it was searched for.", "eV": {"r²SCAN+rVV10": -0.1, "CCSD(T) on a cluster": 0.03, "HSE06-D3(BJ)": 0.0, "rev-vdW-DF2": -0.12, "RPBE": -1.06, "ωB97M-V": 0.05}, "agreement": "The slab's 4 methods with dispersion disagree on the sign, and span 0.17 eV. RPBE, without dispersion, has the same sign as r²SCAN+rVV10.", "zero_point_term_to_add_eV": {"r²SCAN+rVV10": -0.03}}], "rate_constants": {"about": "log₁₀ of rates in s⁻¹ over one saddle at one site, by harmonic transition-state theory. Each takes its method's energies, and r²SCAN+rVV10's quantum vibrations of the atoms that the zero-point terms cover, with those under 50 cm⁻¹ raised to that. The spread is that of the methods with dispersion. It isn't the whole error, since tunnelling, other paths, anharmonic motion and the other atoms' entropy are left out. None is given where a barrier is too low for the theory, or from a molecule that the method binds by under 3kT. They haven't been checked against measurements, and aren't rates of growth or etching.", "tables": [{"of": "From the gas over saddle 2. It's for a free site and an ideal gas at 1 Torr, and holds while adsorbed molecules mostly desorb again. None is given where they would mostly fill the site.", "rates": [{"celsius": 400, "log10_per_second": {"r²SCAN+rVV10": -6.8, "CCSD(T) on a cluster": -7.4, "HSE06-D3(BJ)": -6.3, "rev-vdW-DF2": -6.2, "RPBE": -13.0, "ωB97M-V": -6.6}, "spread_in_decades": 1.2}, {"celsius": 600, "log10_per_second": {"r²SCAN+rVV10": -4.6, "CCSD(T) on a cluster": -5.0, "HSE06-D3(BJ)": -4.2, "rev-vdW-DF2": -4.0, "RPBE": -9.3, "ωB97M-V": -4.4}, "spread_in_decades": 1.0}, {"celsius": 800, "log10_per_second": {"r²SCAN+rVV10": -3.1, "CCSD(T) on a cluster": -3.5, "HSE06-D3(BJ)": -2.8, "rev-vdW-DF2": -2.7, "RPBE": -6.9, "ωB97M-V": -2.9}, "spread_in_decades": 0.8}, {"celsius": 1000, "log10_per_second": {"r²SCAN+rVV10": -2.0, "CCSD(T) on a cluster": -2.4, "HSE06-D3(BJ)": -1.8, "rev-vdW-DF2": -1.7, "RPBE": -5.3, "ωB97M-V": -1.9}, "spread_in_decades": 0.7}]}]}, "states": {"about": "All of these are r²SCAN+rVV10's, unless a key names another method. An atom's number is its place in the cell, and a bonded neighbour is any atom within about 1.3 times the sum of the covalent radii, which at a saddle can be a mere contact. Energies count from the surface before the step, with any arriving gas far away. An imaginary wavenumber is from DFT's curvature along a direction that the optimiser's model gave, so its size is a lower limit. Stiff vibrations are the harmonic ones above 1300 cm⁻¹, of the atoms around the reacting bonds alone. Bader's charges are left out where their basins were doubtful, and on a slab with covalent bonds between like atoms, where their signs can mislead. Löwdin's are on another scale, and are too positive by the electrons that their orbitals miss, as their mean shows. A slab's gap and edges are those of the whole thin slab at its k-points, surface states and underside included, so they aren't the material's own. Those points omit Γ, so they can overstate even the slab's gap, and serve only to compare states. Where a molecule has no bound empty level, its LUMO is a state of its box. The dipole is the whole cell's, and is positive where its positive end is on top.", "in_order": [{"state": "the surface before the step", "is": "a minimum", "lengths_Å": {"Ge11–Cl159": 2.16}, "bonded_neighbours_Å": {"Ge11": "Cl159 2.16, Si23 2.40, Si27 2.40, Si12 2.46", "Cl159": "Ge11 2.16"}, "loewdin_charges_e": {"Ge11": 0.25, "Cl159": -0.22, "mean of all atoms": 0.04}, "gap_eV": {"r²SCAN+rVV10": 1.84, "HSE06-D3(BJ)": 2.31}, "band_edges_from_the_vacuum_eV": {"r²SCAN+rVV10": {"highest_filled": -6.41, "lowest_empty": -4.57}, "HSE06-D3(BJ)": {"highest_filled": -6.75, "lowest_empty": -4.44}}, "dipole_e_Å": -1.24}, {"state": "the arriving gas", "is": "a molecule of SiH₄", "lengths_Å": {"H162–Si161": 1.48}, "stiff_vibrations_per_cm": [2237, 2242, 2243, 2244], "bonded_neighbours_Å": {"Si161": "H164 1.48, H163 1.48, H162 1.48, H165 1.48", "H162": "Si161 1.48"}, "loewdin_charges_e": {"Si161": 0.56, "H162": -0.08, "mean of all atoms": 0.05}, "homo_lumo_gap_eV": {"r²SCAN+rVV10": 8.81, "HSE06-D3(BJ)": 9.0}}, {"state": "the path's start", "is": "a minimum", "energy_eV": -0.13, "lengths_Å": {"H162–Ge11": 4.65, "Si161–Cl159": 3.63, "H162–Si161": 1.48, "Ge11–Cl159": 2.17}, "stiff_vibrations_per_cm": [2231, 2235, 2239, 2252], "bonded_neighbours_Å": {"Ge11": "Cl159 2.17, Si27 2.40, Si23 2.40, Si12 2.46", "Cl159": "Ge11 2.17", "Si161": "H162 1.48, H165 1.48, H163 1.48, H164 1.48", "H162": "Si161 1.48"}, "loewdin_charges_e": {"Ge11": 0.25, "Cl159": -0.22, "Si161": 0.54, "H162": -0.09, "mean of all atoms": 0.04}, "gap_eV": {"r²SCAN+rVV10": 1.84, "HSE06-D3(BJ)": 2.31}, "dipole_e_Å": -1.27}, {"state": "saddle 1", "is": "a saddle", "energy_eV": 1.13, "lengths_Å": {"H162–Ge11": 1.89, "Si161–Cl159": 3.3, "H162–Si161": 1.54, "Ge11–Cl159": 2.86}, "angles_deg": {"Si161–H162–Ge11": 153, "Cl159–Ge11–H162": 74, "H162–Si161–Cl159": 64, "Ge11–Cl159–Si161": 65}, "imaginary_wavenumber_per_cm": 111, "stiff_vibrations_per_cm": [1900, 2244, 2278, 2295], "bonded_neighbours_Å": {"Ge11": "H162 1.89, Si27 2.35, Si23 2.37, Si12 2.45", "Cl159": "Si27 2.60", "Si161": "H163 1.47, H165 1.47, H164 1.48, H162 1.54", "H162": "Si161 1.54, Ge11 1.89"}, "loewdin_charges_e": {"Ge11": 0.23, "Cl159": -0.44, "Si161": 0.67, "H162": -0.12, "mean of all atoms": 0.04}, "gap_eV": {"r²SCAN+rVV10": 1.39, "HSE06-D3(BJ)": 1.87}, "dipole_e_Å": -0.88, "other_bonds_since_the_reactants": "Si27–Cl159 formed"}, {"state": "intermediate 1", "is": "a minimum", "energy_eV": 0.87, "lengths_Å": {"H162–Ge11": 2.65, "Si161–Cl159": 3.61, "H162–Si161": 1.49, "Ge11–Cl159": 3.61}, "other_bonds_since_the_reactants": "Ge11–Si43 and Si27–Cl159 formed, and Si27–Si43 parted"}, {"state": "saddle 2", "is": "a saddle", "energy_eV": 1.23, "lengths_Å": {"H162–Ge11": 1.68, "Si161–Cl159": 2.64, "H162–Si161": 1.63, "Ge11–Cl159": 3.18}, "angles_deg": {"Si161–H162–Ge11": 150, "Cl159–Ge11–H162": 58, "H162–Si161–Cl159": 74, "Ge11–Cl159–Si161": 66}, "imaginary_wavenumber_per_cm": 161, "stiff_vibrations_per_cm": [1793, 2165, 2273, 2312], "bonded_neighbours_Å": {"Ge11": "H162 1.68, Si27 2.36, Si23 2.38, Si12 2.43", "Cl159": "Si161 2.64", "Si161": "H163 1.47, H165 1.47, H164 1.49, H162 1.63, Cl159 2.64", "H162": "Si161 1.63, Ge11 1.68"}, "loewdin_charges_e": {"Ge11": 0.19, "Cl159": -0.45, "Si161": 0.72, "H162": -0.1, "mean of all atoms": 0.04}, "gap_eV": {"r²SCAN+rVV10": 1.72, "HSE06-D3(BJ)": 2.2}, "dipole_e_Å": -0.98}, {"state": "the path's end", "is": "a minimum", "energy_eV": -0.15, "lengths_Å": {"H162–Ge11": 1.53, "Si161–Cl159": 2.07, "H162–Si161": 2.91, "Ge11–Cl159": 3.44}, "stiff_vibrations_per_cm": [2111, 2250, 2266, 2269], "bonded_neighbours_Å": {"Ge11": "H162 1.53, Si23 2.39, Si27 2.39, Si12 2.43", "Cl159": "Si161 2.07", "Si161": "H165 1.48, H163 1.48, H164 1.48, Cl159 2.07", "H162": "Ge11 1.53"}, "loewdin_charges_e": {"Ge11": 0.05, "Cl159": -0.25, "Si161": 0.76, "H162": -0.01, "mean of all atoms": 0.04}, "gap_eV": {"r²SCAN+rVV10": 1.85, "HSE06-D3(BJ)": 2.32}, "dipole_e_Å": -0.87}, {"state": "the surface after the step", "is": "a minimum", "lengths_Å": {"H162–Ge11": 1.53}, "stiff_vibrations_per_cm": [2104], "bonded_neighbours_Å": {"Ge11": "H162 1.53, Si27 2.39, Si23 2.39, Si12 2.45", "H162": "Ge11 1.53"}, "loewdin_charges_e": {"Ge11": 0.04, "H162": 0.02, "mean of all atoms": 0.04}, "gap_eV": {"r²SCAN+rVV10": 1.85, "HSE06-D3(BJ)": 2.31}, "band_edges_from_the_vacuum_eV": {"r²SCAN+rVV10": {"highest_filled": -6.33, "lowest_empty": -4.48}, "HSE06-D3(BJ)": {"highest_filled": -6.67, "lowest_empty": -4.35}}, "dipole_e_Å": -1.13}, {"state": "the leaving gas", "is": "a molecule of SiH₃Cl", "lengths_Å": {"Si161–Cl159": 2.05}, "stiff_vibrations_per_cm": [2247, 2256, 2257], "bonded_neighbours_Å": {"Cl159": "Si161 2.05", "Si161": "H164 1.48, H165 1.48, H163 1.48, Cl159 2.05"}, "loewdin_charges_e": {"Cl159": -0.26, "Si161": 0.8, "mean of all atoms": 0.06}, "homo_lumo_gap_eV": {"r²SCAN+rVV10": 7.31, "HSE06-D3(BJ)": 7.88}}]}, "structures": {"about": "Positions in Å of the reacting groups and the atoms that hold them, with the vacuum along +z. The slab is periodic in its plane, so two bonded atoms may be printed a cell apart. The minima and saddles are r²SCAN+rVV10's.", "the path's start": "Ge11 8.41 7.69 14.98; Si12 10.87 7.69 14.99; Si23 7.77 5.73 13.76; Si27 7.77 9.65 13.76; Cl159 7.66 7.70 17.01; Si161 9.11 6.29 20.02; H162 9.81 5.62 18.91; H163 7.66 6.04 19.92; H164 9.61 5.76 21.31; H165 9.37 7.75 19.97", "saddle 1": "Ge11 8.50 7.65 14.81; Si12 10.95 7.67 14.96; Si23 7.76 5.68 13.73; Si27 7.67 9.64 13.89; Cl159 6.14 8.87 15.84; Si161 8.00 7.34 18.10; H162 8.42 7.14 16.63; H163 6.60 6.88 18.18; H164 8.93 6.48 18.85; H165 8.19 8.77 18.39", "saddle 2": "Ge11 8.53 7.68 14.83; Si12 10.96 7.67 14.95; Si23 7.76 5.70 13.75; Si27 7.73 9.66 13.83; Cl159 5.87 9.06 15.91; Si161 7.14 7.60 17.71; H162 8.19 7.78 16.47; H163 6.09 6.62 17.39; H164 8.24 6.87 18.41; H165 6.85 8.80 18.51", "the path's end": "Ge11 8.47 7.65 15.03; Si12 10.89 7.68 14.96; Si23 7.79 5.75 13.75; Si27 7.80 9.62 13.85; Cl159 5.83 9.32 16.49; Si161 6.19 8.66 18.42; H162 8.07 7.54 16.50; H163 6.20 7.18 18.40; H164 7.51 9.19 18.82; H165 5.11 9.18 19.28"}, "notes_on_the_results": {"doubts": ["The products apart lie below the path's end, so the surface or the molecule has rearranged, and the desorption energy is no plain binding energy.", "By intermediate 1, Si27–Si43 parted too. The equation doesn't show that, and the energies include it."]}, "run_times": ["relaxations with the learned potential PET-MAD and D3(BJ) (160 atoms): 21 s on 8 vCPUs (Intel Xeon).", "search for the step's paths with the learned potential PET-MAD and D3(BJ) (165 atoms): 3,592 s on 16 vCPUs (AMD EPYC).", "r²SCAN+rVV10 relaxation in our DFT code, with the learned potential PET-MAD choosing the steps, 3 runs (160 to 165 atoms): 72 to 107 s each on 16 vCPUs (AMD EPYC).", "r²SCAN+rVV10 single point in our DFT code, with a search for lower electronic states, 8 runs (160 to 165 atoms): 97 to 171 s each on 16 vCPUs (AMD EPYC).", "r²SCAN+rVV10 relaxation of a molecule in our DFT code, with the learned potential PET-MAD choosing the steps, 2 runs (5 atoms): 19 to 22 s each on 8 vCPUs (AMD EPYC).", "r²SCAN+rVV10 single point of a molecule in our DFT code, with a search for lower electronic states, 2 runs (5 atoms): 20 to 28 s each on 8 vCPUs (AMD EPYC).", "r²SCAN+rVV10 search for saddles and their ends in our DFT code, with the learned potential PET-MAD choosing the steps (165 atoms): 1,878 s on 16 vCPUs (AMD EPYC).", "rev-vdW-DF2 single point of a molecule in our DFT code, with a search for lower electronic states, 2 runs (5 atoms): 10 to 19 s each on 8 vCPUs (AMD EPYC).", "RPBE single point of a molecule in our DFT code, with a search for lower electronic states, 2 runs (5 atoms): 6 to 11 s each on 8 vCPUs (AMD EPYC).", "HSE06-D3(BJ) single point of a molecule in our DFT code, with a search for lower electronic states, 2 runs (5 atoms): 15 to 20 s each on 8 vCPUs (AMD EPYC).", "ωB97M-V single point of a molecule in our DFT code, with a search for lower electronic states, 2 runs (5 atoms): 37 to 72 s each on 8 vCPUs (AMD EPYC).", "rev-vdW-DF2 single point in our DFT code, with a search for lower electronic states (160 atoms): 65 s on 16 vCPUs (AMD EPYC).", "RPBE single point in our DFT code, with a search for lower electronic states (160 atoms): 53 s on 16 vCPUs (AMD EPYC).", "HSE06-D3(BJ) single point in our DFT code, with a search for lower electronic states (160 atoms): 21 s on one H200.", "ωB97M-V single point in our DFT code, with a search for lower electronic states (160 atoms): 74 s on one H200.", "rev-vdW-DF2 single points on 5 structures in our DFT code, with a search for lower electronic states (165 atoms): 620 s on 16 vCPUs (Intel Xeon).", "RPBE single points on 5 structures in our DFT code, with a search for lower electronic states (165 atoms): 418 s on 16 vCPUs (AMD EPYC).", "HSE06-D3(BJ) single points on 5 structures in our DFT code, with a search for lower electronic states (165 atoms): 105 s on one H200.", "ωB97M-V single points on 5 structures in our DFT code, with a search for lower electronic states (165 atoms): 357 s on one H200.", "r²SCAN+rVV10 force constants by finite differences in our DFT code, 6 runs (160 to 165 atoms): 378 to 1,453 s each on 16 vCPUs (AMD EPYC).", "r²SCAN+rVV10 force constants by finite differences in our DFT code, 2 runs (5 atoms): 48 to 110 s each on 8 vCPUs (AMD EPYC).", "single points of a molecule or a capped cluster in HSE06-D3(BJ), ωB97M-V, r²SCAN+rVV10, in a triple-zeta basis, in our DFT code, 8 runs (5 to 30 atoms): 3 to 60 s each on 8 vCPUs (AMD EPYC, Intel Xeon).", "CCSD(T) of a molecule or a capped cluster in a triple-zeta basis, with MP2 in a quadruple-zeta one, in our DFT code, 6 runs (25 to 30 atoms): 142 to 391 s each on 32 vCPUs (AMD EPYC).", "CCSD(T) of a molecule or a capped cluster in a triple-zeta basis, with MP2 in a quadruple-zeta one, in our DFT code, 2 runs (5 atoms): 4 to 7 s each on 8 vCPUs (AMD EPYC)."]}